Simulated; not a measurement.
{"formula": "AgGeSbO5", "space_group": "C2/c", "property": "point defect", "of": {"defect": "interstitial H"}, "method": {"name": "r²SCAN supercell at one k-point, searched from several starting structures in PBEsol, corrected for its size, and set against HSE06's band edges", "program": "VASP 6.6.1, with our DFT code for the band edges and the permittivity, and pydefect 0.10.1 for the correction", "known_error": "Hydrogen's levels were 0.07 eV from measured ones on average in eight semiconductors; formation energies were 0.5 eV off for Schottky and Frenkel pairs, nearly all in halides, and a like calculation of neutral oxygen vacancies was 0.8 eV off."}, "notes": ["Charges from +1 to −1 were calculated, in a supercell of 80 atoms whose images lie 10.3 Å apart. There, at one mean-value k-point, away from Γ, VASP relaxed eleven defect structures with PBEsol, and then, with r²SCAN, the best at each charge that the defect held. A relaxation stops, often at its first step in the second functional, once it is predicted to gain under 4 meV more in the first or 8 meV in the second, and that gain is counted. One that runs out of steps may have up to 50 meV left. The size correction (after Kumagai and Oba) uses a static permittivity of 9.2 to 12.0 by axis.", "Only its likeliest places were calculated, so a lower one may have been missed. Only the nearest neighbours are listed, so longer bonds may be left out.", "The remaining notes are on the crystal's structure and ground state.", "r²SCAN puts Cu's and Ag's filled d levels too high, so such a compound's gap is typically 0.8 to 1.5 eV too narrow, and can close."], "caution": "Some of these results are doubtful; see the notes after them.", "structure": {"cell": {"a": 6.84, "b": 8.999, "c": 7.301, "beta": 115.1}, "sites": [["Ag", "4e", 0, 0.3361, 0.25], ["Ge", "4e", 0, 0.6876, 0.25], ["Sb", "4a", 0, 0, 0], ["O", "4e", 0, 0.0754, 0.25], ["O", "8f", 0.1061, 0.2003, 0.6164], ["O", "8f", 0.1964, 0.4319, 0.9195]], "relaxed_in": "r²SCAN", "starting_structure": "a calculated one from the Alexandria database"}, "values": {"host_band_gap_eV": 2.1, "stable_charges": [1, 0], "further_charges_may_be_stable": true, "transition_levels": [{"charges": "+1/0", "above_valence_band_eV": null, "below_conduction_band_eV": null}], "formation_energy_with_fermi_level_at_valence_band_top_eV": {"+1": -0.61, "0": null}, "formation_energy_with_fermi_level_in_mid_gap_eV": 0.44, "growth_for_these_energies": {"favours_the_defect": "most", "chemical_potentials_from_elements_at_0_K_eV": {"H": -0.94}, "in_equilibrium_with": ["the phases into which the crystal would decompose, in its place", "elemental Ag", "solid AgSbO₃ from the Materials Project", "solid H₂O from the Materials Project", "solid SbO₂ from the Materials Project"]}}, "ground_state": {"method": "r²SCAN", "program": "our DFT code", "energy_above_hull_meV_per_atom": 17, "magnetic_order": "none"}, "notes_on_the_results": {"notes": ["Aligned by the mean electrostatic potential, HSE06's valence-band top lies 0.96 eV below r²SCAN's, and its conduction-band bottom 0.36 eV above r²SCAN's, whose gap is 0.79 eV with the supercell's settings. These values leave out spin–orbit coupling, which narrows the ground state's gap by 0.05 eV. Unless it is said below, a deep level stays put while those edges move, so its depth changes by that edge's shift.", "The level (+1/0) isn't settled: at a charge of 0, not every starting structure settled in the search for a distortion that traps its electron. It isn't known whether the defect can turn negative.", "At a charge of +1, it has 1 O at 0.97 Å.", "These energies put the crystal 17 meV per atom above its competing phases of other formulas, which is within the functional's error, so it is taken as level with them, which narrows the chemical potentials' range or fixes them. From H₂ gas at 1000 K and 1 bar, whatever else that would form, H⁺ costs −0.84 eV with the Fermi level at the valence-band top.", "These further numbers aren't settled. With a calculated band mass of 0.32 free-electron masses, a hydrogen-like model would bind the electron at a charge of 0 by roughly 0.041 eV.", "These numbers aren't settled, and are only for information. With the Fermi level at the valence-band top, the formation energy came out at 1.45 eV or less at a charge of 0. A bound isn't a run's energy, but that of the next charge with a weakly bound carrier added.", "H₂ and O₂ are taken as no richer than at 1000 K and 1 bar, and all else is at 0 K. Steam and hydrogen's other gaseous compounds are counted only as solids at 0 K, so in a crystal that hydrogen reduces easily the true formation energy is higher. With the Fermi level less than 0.61 eV above the valence-band top its energy is below zero, so it would form until it had pushed the Fermi level back."]}, "run_times": {"this_property": ["Our DFT code, r²SCAN single point (16 atoms, 48 k-points): 9 s on 4 vCPUs (Intel Xeon).", "Our DFT code, HSE06 single point with band energies (16 atoms, 84 k-points, bands at 2 k-points): 87 s on 16 vCPUs (AMD EPYC).", "Our DFT code, r²SCAN single point with band energies (16 atoms, 100 k-points, bands at 4 k-points): 13 s on 4 vCPUs (Intel Xeon).", "Our DFT code, r²SCAN DFPT Γ-point phonons, permittivity and Born charges with their ground state (16 atoms, 120 k-points, further k-points of its own for the field's response): 1.9 min on 16 vCPUs (AMD EPYC).", "pydefect, finite-size charge corrections, 11 runs: 2 to 3 s each on 4 vCPUs (AMD EPYC), summing to 25 s.", "Its runs, timed or not, include those on the perfect crystal, and any on an element, but not those behind its hull of competing phases."]}}